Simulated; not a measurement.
{"formula": "C15H10Cl2O2", "space_group": "P-1", "property": "electric field gradients and quadrupole couplings", "method": {"name": "r²SCAN+rVV10", "program": "dft", "known_error": "In our tests on 74 crystals, 83 quadrupole couplings of various elements lay typically 10% from the measured ones, and within 25% four times in five, though small ones can be far off."}, "notes": ["The gradients are for atoms at rest. Vzz is the tensor's principal value of largest size. A coupling is the size of eQVzz/h, for the isotope's tabulated quadrupole moment Q (Stone, IAEA, INDC(NDS)-0833, 2021). A site's number counts its element's sites in the structure's order.", "Our tests had no ²H. Where water or a CH₃, NH₃ or NH₄ group turns, a measured coupling is an average, and can be far smaller."], "caution": "Some of these results are doubtful; see the notes after them.", "values": {"sites": {"C1": {"Vzz_1e21_V_per_m2": 2.52, "asymmetry": 0.36}, "C2": {"Vzz_1e21_V_per_m2": -3.13, "asymmetry": 0.76}, "C3": {"Vzz_1e21_V_per_m2": 3.09, "asymmetry": 0.01}, "C4": {"Vzz_1e21_V_per_m2": -3.0, "asymmetry": 0.92}, "C5": {"Vzz_1e21_V_per_m2": 2.33, "asymmetry": 0.3}, "C6": {"Vzz_1e21_V_per_m2": 2.86, "asymmetry": 0.28}, "C7": {"Vzz_1e21_V_per_m2": 1.99, "asymmetry": 0.34}, "C8": {"Vzz_1e21_V_per_m2": -3.52, "asymmetry": 0.19}, "C9": {"Vzz_1e21_V_per_m2": 4.5, "asymmetry": 0.37}, "C10": {"Vzz_1e21_V_per_m2": 2.09, "asymmetry": 0.51}, "C11": {"Vzz_1e21_V_per_m2": 3.5, "asymmetry": 0.06}, "C12": {"Vzz_1e21_V_per_m2": 1.8, "asymmetry": 0.42}, "C13": {"Vzz_1e21_V_per_m2": 4.22, "asymmetry": 0.27}, "C14": {"Vzz_1e21_V_per_m2": 2.41, "asymmetry": 0.19}, "C15": {"Vzz_1e21_V_per_m2": 3.16, "asymmetry": 0.29}, "H1": {"Vzz_1e21_V_per_m2": 2.88, "asymmetry": 0.07, "isotope": "2H", "quadrupole_coupling_size_MHz": 0.199, "highest_NQR_line_MHz": 0.152}, "H2": {"Vzz_1e21_V_per_m2": 2.9, "asymmetry": 0.07, "isotope": "2H", "quadrupole_coupling_size_MHz": 0.2, "highest_NQR_line_MHz": 0.154}, "H3": {"Vzz_1e21_V_per_m2": 2.86, "asymmetry": 0.08, "isotope": "2H", "quadrupole_coupling_size_MHz": 0.198, "highest_NQR_line_MHz": 0.152}, "H4": {"Vzz_1e21_V_per_m2": 2.96, "asymmetry": 0.16, "isotope": "2H", "quadrupole_coupling_size_MHz": 0.205, "highest_NQR_line_MHz": 0.162}, "H5": {"Vzz_1e21_V_per_m2": 2.96, "asymmetry": 0.08, "isotope": "2H", "quadrupole_coupling_size_MHz": 0.205, "highest_NQR_line_MHz": 0.157}, "H6": {"Vzz_1e21_V_per_m2": 2.86, "asymmetry": 0.06, "isotope": "2H", "quadrupole_coupling_size_MHz": 0.198, "highest_NQR_line_MHz": 0.151}, "H7": {"Vzz_1e21_V_per_m2": 2.88, "asymmetry": 0.06, "isotope": "2H", "quadrupole_coupling_size_MHz": 0.199, "highest_NQR_line_MHz": 0.152}, "H8": {"Vzz_1e21_V_per_m2": 2.77, "asymmetry": 0.04, "isotope": "2H", "quadrupole_coupling_size_MHz": 0.192, "highest_NQR_line_MHz": 0.146}, "H9": {"Vzz_1e21_V_per_m2": 2.94, "asymmetry": 0.07, "isotope": "2H", "quadrupole_coupling_size_MHz": 0.203, "highest_NQR_line_MHz": 0.156}, "H10": {"Vzz_1e21_V_per_m2": 2.88, "asymmetry": 0.07, "isotope": "2H", "quadrupole_coupling_size_MHz": 0.199, "highest_NQR_line_MHz": 0.152}, "O1": {"Vzz_1e21_V_per_m2": 14.5, "asymmetry": 0.48, "isotope": "17O", "quadrupole_coupling_size_MHz": 8.96, "highest_NQR_line_MHz": 2.58}, "O2": {"Vzz_1e21_V_per_m2": -15.7, "asymmetry": 0.17, "isotope": "17O", "quadrupole_coupling_size_MHz": 9.73, "highest_NQR_line_MHz": 2.9}, "Cl1": {"Vzz_1e21_V_per_m2": 35.5, "asymmetry": 0.2, "Vzz_axis": "towards a neighbouring C", "isotope": "35Cl", "quadrupole_coupling_size_MHz": 70.2, "highest_NQR_line_MHz": 35.3}, "Cl2": {"Vzz_1e21_V_per_m2": 36.0, "asymmetry": 0.14, "Vzz_axis": "towards a neighbouring C", "isotope": "35Cl", "quadrupole_coupling_size_MHz": 71.1, "highest_NQR_line_MHz": 35.7}}}, "structure": {"cell": {"a": 6.958, "b": 7.771, "c": 12.654, "alpha": 93.29, "beta": 103.4, "gamma": 109.25}, "sites": [["C", "2i", 0.1797, 0.2419, 0.2352], ["C", "2i", 0.1921, 0.0851, 0.2793], ["C", "2i", 0.2083, 0.2661, 0.1317], ["C", "2i", 0.2371, 0.953, 0.2197], ["C", "2i", 0.2481, 0.1326, 0.0703], ["C", "2i", 0.2624, 0.9762, 0.1157], ["C", "2i", 0.2656, 0.7551, 0.6932], ["C", "2i", 0.2699, 0.6306, 0.7684], ["C", "2i", 0.2759, 0.1478, 0.9578], ["C", "2i", 0.2794, 0.3144, 0.9105], ["C", "2i", 0.2782, 0.7132, 0.5876], ["C", "2i", 0.2876, 0.4599, 0.7364], ["C", "2i", 0.2911, 0.3202, 0.8052], ["C", "2i", 0.2967, 0.5464, 0.5547], ["C", "2i", 0.3011, 0.4231, 0.6286], ["H", "2i", 0.1451, 0.3432, 0.2824], ["H", "2i", 0.1965, 0.3894, 0.0996], ["H", "2i", 0.2534, 0.8854, 0.7195], ["H", "2i", 0.2614, 0.7963, 0.8849], ["H", "2i", 0.269, 0.429, 0.9579], ["H", "2i", 0.2739, 0.8113, 0.5304], ["H", "2i", 0.2975, 0.8738, 0.07], ["H", "2i", 0.3024, 0.1976, 0.765], ["H", "2i", 0.307, 0.5136, 0.4723], ["H", "2i", 0.3155, 0.2927, 0.6046], ["O", "2i", 0.2565, 0.6681, 0.8707], ["O", "2i", 0.2938, 0.0166, 0.9052], ["Cl", "2i", 0.1515, 0.0567, 0.4072], ["Cl", "2i", 0.2655, 0.762, 0.2751]], "relaxed_in": "r²SCAN+rVV10", "starting_structure": "a measured one from the Crystallography Open Database"}, "ground_state": {"method": "r²SCAN+rVV10", "program": "dft", "energy_above_hull_meV_per_atom": 241, "magnetic_order": "none"}, "notes_on_the_results": {"notes": ["By Löwdin's projections, Cl1's p orbital along the axis of Vzz holds 1.26 electrons, and the two across it 1.93 each on average; Cl2's p orbital along the axis of Vzz holds 1.27 electrons, and the two across it 1.94 each on average. These counts move charge from anions to cations, so they compare only between sites with like neighbours, and to about 0.03 electron. In our tests such counts followed large changes of a gradient, but not always those of about 10%.", "Where the asymmetry is near 1, Vzz's sign and axis say little.", "The remaining notes are on the crystal's structure and ground state.", "Its volume ends 7% smaller than in the measured structure from which it began. The calculation leaves out thermal and zero-point expansion.", "In our tests on crystals of molecules, so narrow a gap in r²SCAN+rVV10 was typically 25 to 40% narrower than HSE06's, which may itself be too narrow."]}, "run_times": {"this_property": ["r²SCAN+rVV10 single point with electric field gradients (58 atoms, 80 k-points): 28 s on 16 vCPUs (AMD EPYC).", "r²SCAN+rVV10 single point (58 atoms, 80 k-points): 37 s on 16 vCPUs (AMD EPYC).", "Together these used 17 vCPU-minutes."]}}